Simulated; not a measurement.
{"property": "core-level binding energies and their shifts (XPS)", "surface": "bare Si(100), with buckled dimers (p(2×2))", "species": "AlMe2(OiPr) (isopropoxodimethylaluminium), adsorbed whole. Its O is bonded to 1 Si of the surface; its Al is bonded to 1 Si of the surface.", "structure_from": "r²SCAN+rVV10 in our DFT code relaxed it, after a search with a learned potential. It's the lowest structure found in which the adsorbate stays whole, but the search also met a lower product of a reaction. In that functional it lies at -2.83 eV from the clean slab and the free adsorbate.", "series": ["Core levels after adsorption of compounds of Al on bare Si(100), with buckled dimers (p(2×2)), changing the ligands", "Core levels after adsorption of AlMe2(OiPr) on the bare (100) faces of group IV, changing the crystal", "Core levels after adsorption of AlMe2(OiPr) on Si(100), changing how the surface is ended"], "slab": "The slab was cut from the bulk crystal, with 7 atomic layers and an H-capped back. The lowest 2 layers and their H are held. Here its cell has 56 Si, 29 H, Al, 5 C and O in all, on 1.18 nm², which makes 0.85 of the added species per nm². The p(2×2) buckling stands in for the real face's closely related c(4×2).", "definition": "A binding energy is the energy that takes one electron out of that atom's core shell, with the other electrons relaxed and the nuclei held, as in the main line of an X-ray photoelectron spectrum (XPS). It counts from the clean face's vacuum level, with the substrate's own lines held where they are on the clean face, as spectra are aligned in practice. A measured spectrum counts from the sample's Fermi level, and so lies several eV lower, so it's the distances between the lines here, the substrate's included, that compare with one. A shift is this line less the other, so that a positive one is a higher binding energy. Its initial-state part is the change in the depth of the shell's Kohn–Sham level without a hole, and its final-state part is the rest, which is negative where the hole is better screened. Satellites, multiplets and vibrations are left out.", "method": "Plane-wave PAW DFT in VASP 6.6.1, in r²SCAN, HSE06 and PBEsol, all on that one structure, with a cutoff of 450 eV, real-space projectors, Gaussian smearing of 0.05 eV, a shifted 2×2 mesh, and the Coulomb kernel cut off across the vacuum. The PAW files are Si_GW, H, Al_GW, C and O. Each energy is the difference of two self-consistent total energies, with and without the hole (ΔSCF). The hole is spherical and has no spin, and the rest of the core is frozen. The runs have no spin. The electron leaves the slab. Our own classical correction turns the thin slab, with a hole in every cell, into a thick solid with one hole. It treats the hole as a charge in a layered dielectric (after Komsa and Pasquarello, Phys. Rev. Lett. 110, 095505, 2013), whose permittivity is the slab's own answer to a field in r²SCAN. With a hole the bands' fillings are held, with few or no empty bands, so VASP's warnings of too few bands and of their order are expected. The energy is minimised until a step gains under 3 meV, or for at most 16 steps (twice, if those still gain over 30), in PBEsol from the ground state's orbitals, and then in each other functional from the last one's. That aims at the state which grows out of the ground state, though where the hole pulls an empty level down, electrons can drift into it. HSE06 took one point of that mesh, plus r²SCAN's change from there to the whole mesh. Charges are Bader's, from critic2, and count the hole's own. They're only a rough guide to a shift, since a hole makes its atom's basin swell, and the border between two atoms of one element moves easily. So a species' gain of Bader electrons overstates what the hole draws from the slab, most of all where its atom is bonded to the surface. A bond here is a distance within about 0.4 Å of the sum of two covalent radii.", "scale": "The calculation gives only differences, so each functional is made to match one measured line of each element, which no shift depends on: Al 2p3/2 at 72.7 eV from the Fermi level in aluminium (as given by Preobrajenski et al., 2021), with HSE06 made to match r²SCAN on AlCl3 gas instead; O 1s at 539.9 eV in H2O gas (as given by Ozaki et al., 2016); C 1s at 290.84 eV in CH4 gas (as given by Wang and Chong, 2025); Si 2p3/2 at 107.1 eV in SiH4 gas (our estimate from the 107.3 eV that Ozaki et al., 2016 give for Si 2p, which we take for the doublet's centre). ", "known_errors": "Our lab check was on bare and ended faces of Si, Ge, diamond and SiC, small organic molecules on Si and Ge, and bare III–V faces. r²SCAN missed 31 measured shifts between two lines of one element in one sample by 0.12 eV on average, or 25% of their mean size (HSE06 by 0.12 eV and PBEsol by 0.14 eV), and by 0.6 at most, and had the right sign in 24 of the 25 of 0.2 eV or more. It missed 6 distances between lines of unlike elements by 0.17 eV on average, or 0.06% (HSE06 by 0.16 eV and PBEsol by 0.24 eV), and by 0.3 at most. In a change of those from one species or surface to another it missed by 0.23 eV, or 25% of the changes' mean size. That met our own marks. It had no case like this one, with such a species on this sort of substrate, so these values' errors may be larger. The scale of Al is set in a metallic crystal, and carries over to other materials less well. On such scales r²SCAN's binding energies of gases were off from measurements by -0.1 to +0.1 eV for Sn, -1.2 to -0.3 eV for Ti, -1.1 to -0.3 eV for Cr, +0.3 to +0.4 eV for Fe and +0.2 to +0.9 eV for Co (at most 0.3%), and no other element was tested. A distance between such a line and another element's has that error too, and shifts between like compounds should be surer. On the molecules by which we chose the PAW files, r²SCAN's shifts differed on average from those of all-electron PySCF, whose whole core relaxes, by 0.15 eV for Al (6%; 6 molecules; 0.09 eV in the final-state part alone), 0.03 eV for O (2%; 8 molecules; 0.05 eV in the final-state part alone), 0.05 eV for C (1%; 10 molecules; 0.03 eV in the final-state part alone) and 0.18 eV for Si (7%; 6 molecules; 0.11 eV in the final-state part alone). In tests on a few insulators and semiconductors, a line moved by 0.03 eV on average and 0.16 at most with the holes twice as far apart, at the same coverage (21 holes, in PBEsol); by 0.03 eV on average and 0.10 at most with a thicker slab (9 holes, in PBEsol); by 0.01 eV on average and 0.08 at most with a finer k-mesh (15 holes, in PBEsol); by 0.03 eV on average and 0.13 at most with a cutoff of 600 eV and exact projectors (9 holes, in r²SCAN). No shift of a surface species from a free molecule was checked against measurements, and such a one also has the error of the face's vacuum level. The lines are for this coverage, and include the field of the species in the other cells. In three PBEsol tests outside metals, a quarter of the coverage moved a line by 0.14 to 0.37 eV, or 14 to 27% of the species' change to the vacuum level. A line also depends on its structure: bonds 0.02 Å shorter moved one molecule's Hf 4f by 0.22 eV.", "substrate": {"about": "Its own lines are of a hole on one atom near the clean slab's middle, which is only 4 Å under its outermost atoms, moved by their initial-state shifts to the mean of that element's atoms there.", "binding_energy_eV": {"Si 2p3/2": {"r²SCAN": 104.24, "HSE06": 104.29, "PBEsol": 104.34}}, "standard_deviation_of_those_atoms'_levels_in_r²SCAN_eV": {"Si": 0.17}, "electronic_permittivity_in_the_slab's_middle_in_r²SCAN": 12.6, "change_of_the_vacuum_level_from_the_clean_face's_in_r²SCAN_eV": -0.49}, "lines": [{"line": "Al 2p3/2", "atom": "Al1", "which_is": "Al in AlMe2(OiPr), bonded to O and 2 C, and to Si of the surface", "atoms_like_it_with_itself": 1, "bond_lengths_ang": {"O": [1.93], "C": [1.96, 1.96], "surface Si": [2.51]}, "height_over_the_clean_face's_outermost_heavy_atom_ang": 2.2, "binding_energy_eV": {"r²SCAN": 77.82, "HSE06": 77.74, "PBEsol": 77.73}, "shifts": [{"from": "free AlMe2(OiPr)'s Al bonded to O and 2 C", "eV": {"r²SCAN": -1.62, "HSE06": -1.69, "PBEsol": -1.64}, "initial-state_part_in_r²SCAN_eV": 0.57, "final-state_part_in_r²SCAN_eV": -2.19}], "in_r²SCAN": {"bader_charge_without_and_with_the_hole_e": [2.24, 1.89], "species'_gain_of_bader_electrons_with_the_hole": 0.79, "correction_for_the_hole's_images_already_included_eV": 2.85}}, {"line": "O 1s", "atom": "O2", "which_is": "O in AlMe2(OiPr), bonded to C and Al, and to Si of the surface", "atoms_like_it_with_itself": 1, "bond_lengths_ang": {"C": [1.48], "Al": [1.93], "surface Si": [1.75]}, "height_over_the_clean_face's_outermost_heavy_atom_ang": 1.4, "binding_energy_eV": {"r²SCAN": 537.6, "HSE06": 537.53, "PBEsol": 537.61}, "shifts": [{"from": "free AlMe2(OiPr)'s O bonded to C and Al", "eV": {"r²SCAN": 0.8, "HSE06": 0.78, "PBEsol": 0.69}, "initial-state_part_in_r²SCAN_eV": 2.84, "final-state_part_in_r²SCAN_eV": -2.04}], "in_r²SCAN": {"bader_charge_without_and_with_the_hole_e": [-1.47, -0.89], "species'_gain_of_bader_electrons_with_the_hole": 0.2, "correction_for_the_hole's_images_already_included_eV": 2.72}}, {"line": "C 1s", "atom": "C3", "which_is": "C in AlMe2(OiPr), bonded to H, O and 2 C", "atoms_like_it_with_itself": 1, "bond_lengths_ang": {"H": [1.1], "O": [1.48], "C": [1.51, 1.51]}, "height_over_the_clean_face's_outermost_heavy_atom_ang": 2.2, "doubt": "Its energy was slow to settle, probably as electrons drifted into a level that the hole pulls down. So every functional's value may include some or all of that transfer, and a measured line may be split, or lie higher. ", "binding_energy_eV": {"r²SCAN": 291.83, "HSE06": 291.88, "PBEsol": 291.75}, "shifts": [{"from": "free AlMe2(OiPr)'s C bonded to H, O and 2 C", "eV": {"r²SCAN": -0.07, "HSE06": -0.06, "PBEsol": -0.19}, "initial-state_part_in_r²SCAN_eV": 1.62, "final-state_part_in_r²SCAN_eV": -1.69}], "in_r²SCAN": {"bader_charge_without_and_with_the_hole_e": [0.44, -0.61], "species'_gain_of_bader_electrons_with_the_hole": 0.21, "correction_for_the_hole's_images_already_included_eV": 2.85}}, {"line": "C 1s", "atom": "C4", "which_is": "C in AlMe2(OiPr), bonded to 3 H and Al", "atoms_like_it_with_itself": 2, "bond_lengths_ang": {"H": [1.09, 1.09, 1.1], "Al": [1.96]}, "height_over_the_clean_face's_outermost_heavy_atom_ang": 3.1, "binding_energy_eV": {"r²SCAN": 288.27, "HSE06": 288.26, "PBEsol": 288.32}, "shifts": [{"from": "free AlMe2(OiPr)'s C bonded to 3 H and Al", "eV": {"r²SCAN": -1.31, "HSE06": -1.36, "PBEsol": -1.36}, "initial-state_part_in_r²SCAN_eV": 0.26, "final-state_part_in_r²SCAN_eV": -1.57}], "in_r²SCAN": {"bader_charge_without_and_with_the_hole_e": [-0.71, -1.36], "species'_gain_of_bader_electrons_with_the_hole": 0.18, "correction_for_the_hole's_images_already_included_eV": 3.08}}, {"line": "C 1s", "atom": "C5", "which_is": "C in AlMe2(OiPr), bonded to 3 H and C", "atoms_like_it_with_itself": 2, "bond_lengths_ang": {"H": [1.09, 1.09, 1.09], "C": [1.51]}, "height_over_the_clean_face's_outermost_heavy_atom_ang": 2.0, "binding_energy_eV": {"r²SCAN": 289.78, "HSE06": 289.75, "PBEsol": 289.7}, "shifts": [{"from": "free AlMe2(OiPr)'s C bonded to 3 H and C", "eV": {"r²SCAN": -0.52, "HSE06": -0.54, "PBEsol": -0.62}, "initial-state_part_in_r²SCAN_eV": 1.17, "final-state_part_in_r²SCAN_eV": -1.69}], "in_r²SCAN": {"bader_charge_without_and_with_the_hole_e": [0.0, -1.13], "species'_gain_of_bader_electrons_with_the_hole": 0.13, "correction_for_the_hole's_images_already_included_eV": 2.83}}, {"line": "Si 2p3/2", "atom": "Si6", "which_is": "surface Si bonded to 3 Si, and to O of the species", "atoms_like_it_with_itself": 1, "bond_lengths_ang": {"Si": [2.37, 2.37, 2.41], "species O": [1.75]}, "height_over_the_clean_face's_outermost_heavy_atom_ang": -0.3, "binding_energy_eV": {"r²SCAN": 105.12, "HSE06": 105.17, "PBEsol": 105.14}, "shifts": [{"from": "the substrate's own line", "eV": {"r²SCAN": 0.87, "HSE06": 0.88, "PBEsol": 0.8}, "initial-state_part_in_r²SCAN_eV": 0.66, "final-state_part_in_r²SCAN_eV": 0.21}], "in_r²SCAN": {"bader_charge_without_and_with_the_hole_e": [0.47, -0.35], "correction_for_the_hole's_images_already_included_eV": 2.46}}, {"line": "Si 2p3/2", "atom": "Si7", "which_is": "surface Si bonded to 3 Si, and to Al of the species", "atoms_like_it_with_itself": 1, "bond_lengths_ang": {"Si": [2.35, 2.35, 2.41], "species Al": [2.51]}, "height_over_the_clean_face's_outermost_heavy_atom_ang": -0.2, "binding_energy_eV": {"r²SCAN": 103.83, "HSE06": 103.89, "PBEsol": 103.98}, "shifts": [{"from": "the substrate's own line", "eV": {"r²SCAN": -0.42, "HSE06": -0.4, "PBEsol": -0.36}, "initial-state_part_in_r²SCAN_eV": -0.46, "final-state_part_in_r²SCAN_eV": 0.04}], "in_r²SCAN": {"bader_charge_without_and_with_the_hole_e": [-0.28, -1.46], "correction_for_the_hole's_images_already_included_eV": 2.47}}], "agreement_of_the_functionals": {"shifts_whose_sign_they_agree_on": 6, "shifts_whose_sign_they_disagree_on": 0, "other_shifts_within_0.1_eV_of_zero_in_one_or_more": 1, "their_mean_span": "0.09 eV, or 11% of the shifts' mean size"}, "clean_face's_top_atoms'_binding_energies_in_r²SCAN_eV": ["Si bonded to 3 Si, 0.0 Å deep: 103.74", "Si bonded to 4 Si, 1.5 Å deep: 104.27", "Si bonded to 3 Si, 0.7 Å deep: 104.46"], "structure": {"about": "In Å, with z along the outward normal. The atoms with lines are numbered, and the rest of the species and the slab's nearest atoms follow.", "cell_ang": [[10.872, 0.0, 0.0], [0.0, 10.872, 0.0], [0.0, 0.0, 24.0]], "atoms": ["Al1 0.00 0.00 0.00", "O2 -1.24 1.24 -0.80", "C3 -2.10 2.09 0.04", "C4 -1.09 -1.35 0.91", "C5 -1.76 3.54 -0.19", "Si6 -1.12 1.12 -2.54", "Si7 0.58 -0.58 -2.37", "H -0.48 -2.21 1.22", "H -1.90 -1.73 0.29", "H -1.54 -0.95 1.83", "C 1.34 1.08 0.93", "H 2.16 0.45 1.30", "H 0.92 1.58 1.81", "H 1.78 1.85 0.31", "C -3.55 1.74 -0.20", "H -4.18 2.32 0.48", "H -3.73 0.68 -0.03", "H -3.84 2.00 -1.22", "H -1.81 1.81 1.06", "H -0.70 3.73 -0.02", "H -2.00 3.84 -1.22", "H -2.35 4.17 0.48", "Si -0.35 -2.29 -3.69", "Si 2.29 0.35 -3.69", "Si -0.19 3.00 -3.64", "Si -2.99 0.19 -3.64", "Si -3.96 -1.48 -2.23", "Si 1.48 3.96 -2.23", "Si -4.87 -6.00 -2.21", "Si 5.12 3.20 -3.66", "Si -3.19 -5.12 -3.66", "Si -1.69 -1.02 -5.18", "Si 1.02 1.69 -5.18", "Si -2.41 -3.06 -2.92", "Si 3.06 2.41 -2.92"]}, "run_times": ["the ground state of a slab in VASP, in PBEsol and then r²SCAN, with its answer to a field (92 atoms): 526 s on 16 vCPUs (AMD EPYC).", "the ground state of a slab in VASP, in PBEsol and then r²SCAN and then HSE06 (92 atoms): 556 s on 16 vCPUs (Intel Xeon).", "a core hole of a slab in VASP, in PBEsol and then r²SCAN, 7 runs (92 atoms): 209 to 416 s each on 16 vCPUs (AMD EPYC, Intel Xeon).", "a core hole of a slab in VASP, in PBEsol and then r²SCAN and then HSE06, 7 runs (92 atoms): 350 to 506 s each on 16 vCPUs (AMD EPYC)."]}